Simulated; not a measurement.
{"formula": "CaScPd", "space_group": "P4/nmm", "property": "orbital make-up of the electronic states", "method": {"name": "r²SCAN, with Löwdin's projections of the states", "program": "our DFT code", "known_error": "In our tests on 61 crystals, our DFT code and VASP agreed within 0.05 eV on a centre and 1 point on a share nine times in ten, but another choice of orbitals often changes a share by 10 to 60% of itself, and typically moves a centre by 0.1 eV, or by 0.3 for an early metal's d and 0.7 for a metal's p."}, "notes": ["Our DFT code projects the states on free atoms' orbitals, made orthogonal by Löwdin's method, and our own script averages over energy, so counts and shares are approximate.", "A shell's centre is the mean energy of the middle 80% of its filled states, over all its element's atoms, and its marks are the means around their 10% and 90% points. Its count includes its share of the bonds, so a formally empty shell has one too.", "Energies are from the Fermi level, and states are counted down to −12 eV, or −17 for Sc 3d. A shell may have gaps between its marks, so its centre is a mean and needn't be a level. Weight in a distant band can pull a mark far out, and the centre too.", "Densities of states are of both spins, and are converged to about 5%, except beside narrow peaks and in dips. Those at the Fermi level are averaged over about 0.1 eV, so beside a steep edge they take in its tail.", "The rest of the states lies in shells that aren't named, such as most elements' outer s, or in no orbital, as between the atoms. Most metals' empty p shells aren't projected on, so their neighbours' counts and shares take in part of that weight.", "The empty d shell of Ca is projected on for the shares, and not for the counts.", "The d shells of Ca and Sc are wide enough to take in part of the neighbours' states, so their weight in the filled states and at the Fermi level can be too high."], "structure": {"origin_choice": 2, "cell": {"a": 4.479, "c": 7.505}, "sites": [["Ca", "2c", 0.25, 0.25, 0.3655], ["Sc", "2a", 0.75, 0.25, 0], ["Pd", "2c", 0.25, 0.25, 0.7924]], "relaxed_in": "r²SCAN", "starting_structure": "a calculated one from the Alexandria database"}, "values": {"filled_shells": {"Sc 3d": {"electrons_per_atom": 1.8, "centre_eV": -1.94, "lower_mark_eV": -3.8, "upper_mark_eV": -0.2}, "Pd 4d": {"electrons_per_atom": 9.4, "centre_eV": -3.58, "lower_mark_eV": -3.9, "upper_mark_eV": -3.2}}, "states_at_the_fermi_level_per_eV_per_atom": 0.99, "mean_states_per_eV_per_atom_in_ranges_from_the_fermi_level": {"−1.5 to 0 eV": 0.55, "−0.3 to 0 eV": 0.69, "0 to 0.3 eV": 1.25, "0 to 1.5 eV": 1.14}, "shares_at_the_fermi_level_percent": {"Sc 3d": 44, "Ca 3d": 19, "Pd 4d": 5, "the rest": 32}, "states_at_the_fermi_level_per_eV_per_atom_of_its_element": {"Ca 3d": 0.57, "Sc 3d": 1.3, "Pd 4d": 0.14}}, "ground_state": {"method": "r²SCAN", "program": "our DFT code", "energy_above_hull_meV_per_atom": 40, "magnetic_order": "none"}, "notes_on_the_results": {"notes": ["Within 1.5 eV of the Fermi level the density of states, per eV and atom and averaged over about 0.1 eV, is highest (1.82) at the upper end of that range. Within 1.5 eV of the Fermi level it is lowest (0.28) at −0.85 eV."]}, "run_times": {"this_property": ["Our DFT code, r²SCAN single point with density of states, 2 runs (6 atoms, 320 k-points, 2,025-point k-mesh for the density of states): 29 s each on 4 vCPUs (AMD EPYC).", "Of these, the runs added for the analysis of the shells (methods run: r²SCAN) used 1.9 vCPU-minutes.", "Of these, the runs added for the analysis of the Fermi level (methods run: r²SCAN) used 1.9 vCPU-minutes.", "A calculation may also rest on runs that weren't added for it."]}}